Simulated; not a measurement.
{"formula": "Ag0.125Cu0.875InSe2", "space_group": "I-42d", "property": "random alloy", "of": {"alloy": "Ag1-xCuxInSe2", "x": 0.875}, "method": {"name": "r²SCAN+rVV10 on a special quasirandom cell of 96 atoms, at 0 K and without the entropy of mixing; the gap is HSE06's without spin–orbit coupling, self-consistent on one k-point, plus what a dense mesh adds in the end members, and with degenerate band edges averaged", "program": "The DFT code, and icet 4.0 for the arrangement", "known_error": "In our tests on 14 alloys of tetrahedral semiconductors, the gap (with spin–orbit coupling, where that was calculated) was on average 0.2 eV narrower than the measured one (mostly at low temperature); and six alloys' interaction parameters lay on average 0.03 eV from those fitted to phase diagrams, usually above."}, "notes": ["The gap with spin–orbit coupling is HSE06's, less the 0.05 eV that the coupling takes from the end members' gaps in r²SCAN+rVV10, in proportion.", "In our tests two codes' mixing energies differed by up to 1.3 meV per atom, which here would be 0.05 eV in the interaction parameter.", "The cell holds only 3 Ag atoms, so it is a rough stand-in for a random alloy, above all for the bowing.", "The distances are means over each shared site's 4 nearest atoms.", "The formation energy is relative to fcc Ag, fcc Cu, fcc In and trigonal Se."], "structure": {"cell": {"a": 5.805, "c": 11.68}, "sites": [[{"Ag": 0.125, "Cu": 0.875}, "4a", 0, 0, 0], ["In", "4b", 0, 0, 0.5], ["Se", "8d", 0.2239, 0.25, 0.125]], "relaxed_in": "r²SCAN+rVV10", "starting_structure": "one between the relaxed AgInSe2 and CuInSe2, both begun in the structure of AgInSe2, which is a measured one from the Crystallography Open Database"}, "values": {"band_gap_eV": 0.79, "band_gap_with_spin_orbit_eV": 0.74, "gap_type": "direct", "valence_top_at": "Γ", "conduction_bottom_at": "Γ", "bowing_at_this_x_eV": 0.1, "end_members_gaps_in_this_structure_eV": {"AgInSe2": 0.93, "CuInSe2": 0.78}, "mixing_energy_meV_per_atom": 2.8, "interaction_parameter_eV_per_shared_site": 0.101, "formation_energy_eV_per_atom": -0.529, "density_g_per_cm3": 5.77, "volume_Å3_per_atom": 24.6, "volume_above_vegards_law_percent": -0.1, "mean_nearest_neighbour_distances_Å": {"Ag–Se": 2.6, "Cu–Se": 2.41}}, "ground_state": {"method": "r²SCAN+rVV10", "program": "dft", "energy_above_hull_meV_per_atom": 3}, "notes_on_the_results": {"notes": ["r²SCAN+rVV10's own gap comes to 0.05 eV, which is too near zero to be told.", "The structure is the supercell's average, in AgInSe2's symmetry, and the atoms lie up to 0.25 Å from its sites. A learned potential took the relaxation's first steps, and DFT finished it."]}, "run_times": {"this_property": ["r²SCAN+rVV10 single point, 5 runs (8 atoms): from 6 s (75 k-points, spin-polarised, light settings) to 20 s (200 k-points) on 4 vCPUs, summing to 59 s.", "r²SCAN+rVV10 relaxation (8 atoms, 75 k-points, 5 steps): 15 s on 4 vCPUs (Intel Xeon 6975P-C).", "r²SCAN+rVV10 single point with band energies, 3 runs (8 atoms, 5×5×5 k-mesh): from 12 s to 35 s (both of those: bands at 3 k-points) on 4 vCPUs, summing to 62 s.", "The learned potential PET-MAD, first guess at the structure, which DFT may not use (8 atoms): 14 s on 4 vCPUs (AMD EPYC).", "r²SCAN+rVV10 single point, 8 runs (8 atoms): from 11 s (200 k-points, light settings) to 24 s (432 k-points) on 4 vCPUs, summing to 2.2 min.", "r²SCAN+rVV10 relaxation, 2 runs: 5 s (8 atoms, 200 k-points, 5 steps) and 90 s (96 atoms, 2×2×2 k-mesh, 4 steps) on 16 vCPUs (AMD EPYC).", "r²SCAN+rVV10 relaxation, 2 runs (8 atoms, 75 k-points): 10 s (2 steps) and 14 s (5 steps) on 4 vCPUs (Intel Xeon).", "r²SCAN+rVV10 single point with band energies, 3 runs: from 10 s (8 atoms, 245 k-points, bands at 105 k-points) to 30 s (8 atoms, 245 k-points, bands at 336 k-points) on 16 vCPUs, summing to 57 s.", "r²SCAN+rVV10 single point with band energies, 3 runs (8 atoms): from 8 s (12 k-points, bands at 1 k-point) to 17 s (245 k-points, bands at 3 k-points) on 4 vCPUs, summing to 33 s.", "The learned potential PET-MAD, relaxations of the shaken end members, with the choice of their supercell (96 atoms): 71 s on 4 vCPUs (AMD EPYC).", "HSE06 single point with band energies, 4 runs (8 atoms, bands at 1 k-point): from 9 s to 17 s (both of those: 75 k-points) on 16 vCPUs, summing to 54 s.", "icet and the learned potential PET-MAD, search for a special quasirandom structure, and its relaxation to start DFT from (96 atoms): 59 s on 4 vCPUs (AMD EPYC).", "r²SCAN+rVV10+SOC single point with band energies, 2 runs (8 atoms, 12 k-points, bands at 1 k-point): 20 to 22 s each on 4 vCPUs.", "HSE06 single point with unfolded bands (96 atoms, 1 k-point, bands at 1 k-point): 27 min on 32 vCPUs (Intel Xeon).", "Together these used 16 vCPU-hours.", "Its runs, timed or not, include those on its pure end members."]}}